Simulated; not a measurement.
{"formula": "LuNi0.25Mn0.75O3", "space_group": "P2_1/c", "property": "random alloy", "of": {"alloy": "LuNi1-xMnxO3", "x": 0.75}, "method": {"name": "r²SCAN+U (U = 1.7 eV on Mn and 2.4 eV on Ni) on a special quasirandom cell of 80 atoms, at 0 K and without the entropy of mixing; the gap is HSE06's without spin–orbit coupling, from that cell's highest filled level to its lowest empty one", "program": "The DFT code, and icet 4.0 for the arrangement", "known_error": "In our tests on 44 magnetic insulators of 3d metals, HSE06 missed the measured gap, mostly an edge of absorption, by 0.7 eV on average, and was usually too wide."}, "notes": ["The gap is that of one small arrangement, whose outermost levels may lie on a few atoms, so it can differ in a larger cell.", "In our tests two codes' mixing energies differed by up to 1.3 meV per atom, which here would be 0.03 eV in the interaction parameter.", "HSE06 can hold up the moments of an open d shell, and open a false gap in a compound that is really a metal, or make a real gap far too wide.", "r²SCAN+U can choose the wrong magnetic order for an end member, or give one to a crystal that really has none.", "The cell holds only 4 Ni atoms, so it is a rough stand-in for a random alloy.", "The distances are means over each shared site's 6 nearest atoms.", "Ni is spread evenly over 2 kinds of site, though real atoms may prefer one.", "The formation energy is relative to hcp Lu (ferromagnetic in r²SCAN, unlike the real metal; the moments lower that metal by about 25 meV per Lu atom), Mn's fitted energy, Ni's fitted energy and O₂'s fitted energy."], "values": {"band_gap_eV": 1.47, "mixing_energy_meV_per_atom": -32.5, "interaction_parameter_eV_per_shared_site": -0.867, "formation_energy_eV_per_atom": -2.906, "net_spin_moment_μB_per_atom": 0.65, "mean_sizes_of_spin_moments_in_atomic_spheres_μB": {"Mn": 3.15, "Ni": 1.65}, "density_g_per_cm3": 8.61, "volume_Å3_per_atom": 10.75, "volume_above_vegards_law_percent": -0.7, "mean_nearest_neighbour_distances_Å": {"Ni–O": 2.05, "Mn–O": 1.98}}, "structure": {"cell": {"a": 5.167, "b": 5.536, "c": 9.094, "beta": 124.24}, "sites": [["Lu", "4e", 0.2266, 0.0753, 0.749], [{"Ni": 0.25, "Mn": 0.75}, "2a", 0, 0, 0], [{"Ni": 0.25, "Mn": 0.75}, "2d", 0.5, 0, 0.5], ["O", "4e", 0.1297, 0.1932, 0.4403], ["O", "4e", 0.2464, 0.6911, 0.4382], ["O", "4e", 0.3727, 0.0433, 0.2524]], "relaxed_in": "r²SCAN+U", "starting_structure": "one between the relaxed LuNiO3 and LuMnO3, both begun in the structure of LuNiO3, which is a measured one from the Crystallography Open Database"}, "ground_state": {"method": "r²SCAN+U", "program": "dft", "energy_above_hull_meV_per_atom": 31}, "notes_on_the_results": {"notes": ["Among measured and predicted phases the hull is of LuMnO3 (P6_3cm) and Lu2NiMnO6 (P2_1/c), and lies 64 meV per atom below the end members in this structure, from which the mixing energy is taken.", "The cell's spins were started in the ferromagnetic order that was found for LuMnO3, but any on Ni as they lie in LuNiO3, with its ions' orbitals filled as in the end members. No other start was tried, so a lower state may exist, and a real alloy's spins may be disordered. The mixing energy is taken from each end member's own lowest state, which for LuNiO3 is ferromagnetic.", "The structure is the supercell's average, in LuNiO3's symmetry, and the atoms lie up to 0.16 Å from its sites. A learned potential took the relaxation's first steps, and DFT finished it.", "Another structure of this formula, one built by analogy with a form of Nd₄NiMn₃O₁₂, in space group P-1, lies 10 meV per atom below the crystal. That structure has a formation energy of −2.916 eV per atom and 10.8 Å³ per atom, and is listed with 20 atoms in its primitive cell. On its own mesh of k-points, that structure's gap is 0.6 eV in r²SCAN+U (a full calculation may find another magnetic order, and a gap that differs by about 1 eV)."]}, "run_times": {"this_property": ["r²SCAN+U single point, 21 runs (20 atoms): from 13 s (24 k-points, spin-polarised, light settings) to 46 s (48 k-points, spin-polarised) on 4 vCPUs (AMD EPYC), summing to 10 min.", "r²SCAN+U single point, 22 runs (spin-polarised): from 13 s (20 atoms, 96 k-points, light settings) to 87 s (40 atoms, 96 k-points) on 16 vCPUs (AMD EPYC), summing to 14 min.", "r²SCAN+U search for the lowest filling of the orbitals, 7 runs (20 atoms, spin-polarised, light settings): from 22 s to 46 s (both of those: 12 k-points) on 4 vCPUs, summing to 4.4 min.", "r²SCAN+U relaxation, 8 runs (spin-polarised): from 15 s (20 atoms, 54 k-points, 6 steps) to 3.6 min (40 atoms, 48 k-points, 12 steps) on 16 vCPUs (AMD EPYC), summing to 9.7 min.", "r²SCAN+U single point, 5 runs (spin-polarised, light settings): from 31 s (20 atoms, 96 k-points) to 2.2 min (40 atoms, 48 k-points) on 16 vCPUs (AMD EPYC), summing to 6.0 min.", "r²SCAN+U single point with band energies, 3 runs (20 atoms, 192 k-points, spin-polarised): from 26 s (bands at 15 k-points) to 43 s (bands at 201 k-points) on 16 vCPUs (AMD EPYC), summing to 1.8 min.", "The learned potential PET-OMat, first guess at the structure, which DFT may not use (20 atoms): 8 s on 4 vCPUs (Intel Xeon).", "r²SCAN+U single point, 14 runs (20 atoms, spin-polarised): from 21 s (24 k-points, light settings) to 83 s (96 k-points, light settings) on 4 vCPUs (Intel Xeon), summing to 10 min.", "r²SCAN+U single point, 26 runs (spin-polarised): from 10 s (20 atoms, 96 k-points, light settings) to 8.6 min (80 atoms, 48 k-points) on 16 vCPUs, summing to 24 min.", "r²SCAN+U relaxation, 7 runs (spin-polarised): from 18 s (20 atoms, 48 k-points, 6 steps) to 7.5 min (80 atoms, 3×3×3 k-mesh, 5 steps) on 16 vCPUs, summing to 13 min.", "r²SCAN+U single point with band energies, 6 runs (spin-polarised): from 15 s (20 atoms, 200 k-points, bands at 11 k-points) to 11 min (80 atoms, 48 k-points, bands at 63 k-points) on 16 vCPUs, summing to 30 min.", "The learned potential PET-OMat, relaxations of the shaken end members, with the choice of their supercell (80 atoms): 39 s on 4 vCPUs (Intel Xeon).", "icet and the learned potential PET-OMat, search for a special quasirandom structure, and its relaxation to start DFT from (80 atoms): 67 s on 4 vCPUs (Intel Xeon).", "r²SCAN+U relaxation, unconverged (80 atoms, 3×3×3 k-mesh, spin-polarised, 7 steps): 9.5 min on 16 vCPUs (Intel Xeon).", "HSE06 single point with band energies (80 atoms, 8 k-points, bands at 1 k-point, spin-polarised): 5.8 min on 32 vCPUs (Intel Xeon).", "Together these used 34 vCPU-hours.", "Its runs, timed or not, include those on its pure end members."]}}